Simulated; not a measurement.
{"formula": "CrIrP", "space_group": "Pnma", "property": "relaxed structure and formation energy", "method": {"name": "r²SCAN", "program": "our DFT code", "known_error": "On magnetic metals in our tests, it missed measured formation enthalpies by 0.08 eV per atom and volumes by 2% on average. Its competing phases and elements may have used any of our builds. Put on one zero, their energies agreed within 0.13 meV per atom in nine of ten, but about one magnetic run in fifty ended in another state."}, "notes": ["A learned potential took the relaxation's first steps, and DFT finished it. No distortion of lower symmetry was looked for, except any that an order of spins or orbitals brings, so the crystal may be unstable against one.", "The values with spin–orbit coupling rest on a further run, with no atom moved and the spins started along c. All the others leave it out. In our tests on six compounds, our DFT code and VASP differed by 0.01 eV per atom on average in the coupling's effect on the formation energy.", "The hull is built from a list of measured and predicted phases of these elements, in the same method. Most of those were relaxed by a learned potential and then loosely by DFT, which in a few left the potential's cell as it was.", "In our tests the cohesive energies of 22 transition metals missed by 0.4 eV per atom on average, and a compound carries its elements' errors in proportion.", "Our list of phases has no other structure of this formula, so none was compared.", "r²SCAN puts the magnetic metals Cr, Fe and Co too low in energy beside many of their compounds, so one that has been made can seem unstable, most of all where that element is among its competing phases. In our tests, the formation energies of CoSb, Co₂P, Zr₂Co, HfCo₂, FeGe, FeSi and Cr₃Si lay about 0.1 to 0.2 eV per atom above measured ones, but those of Pt's alloys with Cr or Fe (CrPt₃, FePt, FePt₃ and Fe₃Pt) lay about as far below.", "r²SCAN can give a metal moments that are too large, or that the real one lacks, and can choose the wrong order.", "r²SCAN's large moments on Cr made several metals' volumes over 5% too large in our tests."], "caution": "Some of these results are doubtful; see the notes after them.", "structure": {"cell": {"a": 6.23, "b": 3.72, "c": 7.084}, "sites": [["Cr", "4c", 0.0247, 0.25, 0.1613], ["Ir", "4c", 0.154, 0.25, 0.5719], ["P", "4c", 0.2716, 0.25, 0.876]], "relaxed_in": "r²SCAN", "before_relaxation": {"source": "a calculated one from the Alexandria database", "space_group": "Pnma", "cell": {"a": 5.84, "b": 3.857, "c": 6.922}, "sites": [["Cr", "4c", 0.0272, 0.25, 0.1616], ["Ir", "4c", 0.1401, 0.25, 0.5763], ["P", "4c", 0.2368, 0.25, 0.8927]]}}, "values": {"formation_energy_eV_per_atom": -0.576, "energy_above_hull_meV_per_atom": 0, "cohesive_energy_eV_per_atom": 5.24, "band_gap_eV": 0.0, "states_at_fermi_level_per_eV_per_atom": 0.05, "unenhanced_sommerfeld_coefficient_mJ_per_K2_per_mol_of_atoms": 0.13, "density_g_per_cm3": 11.13, "volume_Å3_per_atom": 13.68, "magnetic_order": "antiferromagnetic", "kind_of_order_is_decided_in_this_method": true, "net_moment_μB_per_formula_unit": 0.0, "formation_energy_with_spin_orbit_eV_per_atom": -0.56, "band_gap_with_spin_orbit_eV": 0.0, "states_at_fermi_level_with_spin_orbit_per_eV_per_atom": 0.05, "dimensions_of_bonding": 3, "is_polar": false, "nearest_neighbours_Å": {"Ir–P": 2.28, "Cr–P": 2.54}, "neighbours": {"Cr": "5 P (1 at 2.54, 2 at 2.63 and 2 at 2.72 Å), 6 Ir at 2.80 to 3.02 Å and 2 Cr at 2.96 Å", "Ir": "4 P (1 at 2.28, 2 at 2.37 and 1 at 2.41 Å), 6 Cr at 2.80 to 3.02 Å and 2 Ir at 2.86 Å [IrP₄ tetrahedron, angles 100 to 119°]", "P": "4 Ir (1 at 2.28, 2 at 2.37 and 1 at 2.41 Å) and 5 Cr (1 at 2.54, 2 at 2.63 and 2 at 2.72 Å)"}, "lowest_mixture_of_other_formulas": [{"formula": "CrIr", "space_group": "Pmma", "share_of_atoms": 0.444, "formation_energy_eV_per_atom": -0.249, "structure_is_by_analogy": true}, {"formula": "IrP2", "space_group": "P2_1/c", "share_of_atoms": 0.333, "formation_energy_eV_per_atom": -0.829, "structure_is_from": "the Materials Project"}, {"formula": "CrP", "space_group": "Pnma", "share_of_atoms": 0.222, "formation_energy_eV_per_atom": -0.571, "structure_is_from": "the Materials Project"}], "energy_above_that_mixture_meV_per_atom": -62}, "notes_on_the_results": {"notes": ["The states at the Fermi level are averaged over about 0.1 eV. Its bands overlap so little that this average may be what gives it most of them, so they and the Sommerfeld coefficient are only rough.", "Through its 5 P, Cr shares edges with 6 Cr and 6 Ir, and corners with 8 Cr (Cr–P–Cr 137 to 139°) and 8 Ir. Through its 4 P, Ir shares edges with 6 Cr and 2 Ir, and corners with 8 Cr and 8 Ir (Ir–P–Ir 104 to 128°).", "The formation energy is relative to antiferromagnetic bcc Cr, fcc Ir and black P (measured enthalpies usually start from red P or else from white P, which lies higher).", "In its magnetic order, a distortion strains the crystal by up to 0.2% and shifts atoms by up to 0.03 Å, which is averaged out in the structure that is given.", "It has no gap, as the valence and conduction bands overlap, by at least 0.03 eV.", "With spin–orbit coupling it has no gap, as the valence and conduction bands touch. Without it there is none, as they overlap by at least 0.03 eV.", "Its bands, in r²SCAN, touch or overlap only slightly, and that functional can close a real gap."]}, "run_times": {"relaxation_and_ground_state": ["The learned potential PET-OMat, first guess at the structure, which DFT may not use (12 atoms): 14 s on 4 vCPUs (AMD EPYC).", "Our DFT code, r²SCAN single point (12 atoms, 60 k-points, spin-polarised): 18 s on 4 vCPUs (Intel Xeon).", "Our DFT code, r²SCAN single point, 21 runs (spin-polarised): from 6 s (12 atoms, 280 k-points, light settings) to 63 s (24 atoms, 189 k-points, light settings) on 16 vCPUs, summing to 6.1 min.", "Our DFT code, r²SCAN relaxation, 3 runs (spin-polarised): from 12 s (12 atoms, 240 k-points, 7 steps) to 25 s (12 atoms, 224 k-points, 8 steps) on 16 vCPUs (AMD EPYC), summing to 59 s.", "Our DFT code, r²SCAN single point with band energies, 2 runs (24 atoms, 294 k-points, spin-polarised): 46 s (bands at 14 k-points) and 47 s (bands at 212 k-points) on 16 vCPUs.", "Our DFT code, r²SCAN single point with density of states (24 atoms, 70 k-points, 560-point k-mesh for the density of states, spin-polarised): 31 s on 16 vCPUs (AMD EPYC).", "Our DFT code, r²SCAN+SOC single point with density of states (24 atoms, 70 k-points, 560-point k-mesh for the density of states): 21 min on 16 vCPUs (AMD EPYC).", "Our DFT code, r²SCAN+SOC single point with band energies (24 atoms, 70 k-points, bands at 15 k-points): 61 s on 16 vCPUs (AMD EPYC).", "Together these used 8.3 vCPU-hours."]}}